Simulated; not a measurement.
{"formula": "NbSeCl3", "space_group": "P2/c", "property": "doping limits", "method": {"name": "r²SCAN+rVV10 supercells of the charged native defects, at one k-point, corrected for their size, and set against HSE06's band edges", "program": "VASP 6.6.1, with our DFT code for the band edges and the permittivity, and pydefect 0.10.1 for the correction", "known_error": "Where two crystals' limits differed by 0.75 eV or more, the one with the lower value had reached the higher measured carrier density in 26 of 26 p-type pairs, mostly against three oxides, and 36 of 47 n-type ones, and in wide gaps the limits can be too hopeful by 0.7 eV or more."}, "notes": ["The limits are from vacancies of Nb, Se and Cl; the vacancy of a whole Se₂ group; interstitial Nb, Se and Cl; the antisites Nb on Se, Nb on Cl, Se on Nb, Se on Cl, Cl on Nb and Cl on Se. Net charges are in brackets, with any spin. The elements' usual charges are no guide here, so each is taken with its electrons paired at growing charges of both signs, up to one that is too great for it, and beyond 4 only as far as its ions' full charges lead. Unpaired electrons are tried where one of those states has a level for them. A listed state needn't be the defect's stable one anywhere in the gap, and at a high charge may include carriers that the host traps beside it. A defect that rebuilds its bonds in a way that wasn't calculated may cost less, which would make a limit too hopeful. No group was calculated as an interstitial. The supercell has 80 atoms, and its images lie 13.4 Å apart. There, at one mean-value k-point, away from Γ, VASP relaxed 199 defect structures with PBEsol, and then, with r²SCAN+rVV10, each defect's best at each charge that it held. A relaxation stops, often at its first step in the second functional, once it is predicted to gain under 4 meV more in the first or 8 meV in the second, and that gain is counted. One that runs out of steps may have up to 50 meV left. The size correction (after Kumagai and Oba) uses a static permittivity of 4.6 to 8.7 by axis.", "A limit is the Fermi level at which the first of these native defects costs nothing, and says nothing of whether a dopant dissolves or is shallow. The growth may be as rich in Cl as the element is at 0 K, and isn't limited by the hot gas."], "caution": "The crystal's structure or ground state is in some doubt; see the notes after the results.", "values": {"host_band_gap_eV": 1.81, "p_type_limit_above_valence_band_eV": -0.53, "n_type_limit_below_conduction_band_eV": 0.01, "growth_for_these_limits": "the best for each doping"}, "structure": {"cell": {"a": 6.255, "b": 6.715, "c": 11.932, "beta": 98.67}, "sites": [["Nb", "4g", 0.0732, 0.145, 0.1459], ["Se", "4g", 0.1719, 0.429, 0.3016], ["Cl", "4g", 0.1563, 0.1793, 0.5446], ["Cl", "4g", 0.2508, 0.0507, 0.8046], ["Cl", "4g", 0.3612, 0.2905, 0.0673]], "relaxed_in": "r²SCAN+rVV10", "starting_structure": "a measured one from the Crystallography Open Database"}, "ground_state": {"method": "r²SCAN+rVV10", "program": "our DFT code", "energy_above_hull_meV_per_atom": 0, "magnetic_order": "none"}, "notes_on_the_results": {"notes": ["Aligned by the mean electrostatic potential, HSE06's valence-band top lies 0.41 eV below r²SCAN+rVV10's, and its conduction-band bottom 0.40 eV above r²SCAN+rVV10's, whose gap is 1.00 eV with the supercell's settings. The chemical potentials are bounded by the crystal's competing phases, calculated in our DFT code with r²SCAN+rVV10 at 0 K. Any lower form of its own formula is ignored.", "p-type limit: −0.53 eV, counted from the valence-band top into the gap, and so inside the band. Only with the Fermi level there would Se on Cl (+) cost nothing. This is in the growth that favours p-type doping most, with chemical potentials, counted from the elements at 0 K, of −2.69 eV for Nb, −0.24 eV for Se and −1.36 eV for Cl, in equilibrium with solid NbCl₅ from the Materials Project and solid Nb₃SeCl₇ (structure by analogy). The limit depends on how stable solid Nb₃SeCl₇ really is, for which only a predicted structure was used.", "In that growth, with the Fermi level at the valence-band top, the formation energies, in the order in which the donors would pin it, are 0.53 eV for Se on Cl (+), 0.82 eV for the Cl vacancy (+), 0.91 eV for Cl on Se (+), 2.29 eV for interstitial Se (2+), 2.38 eV for the Se₂ vacancy (2+), 3.82 eV for interstitial Nb (3+), 4.23 eV for Nb on Cl (3+, spin 1/2), 6.00 eV for Nb on Cl (4+), 3.20 eV for interstitial Nb (2+, spin 1/2), 1.99 eV for interstitial Se (+, spin 1/2), 4.10 eV for Nb on Cl (2+), 2.09 eV for the Se₂ vacancy (+, spin 1/2), 2.29 eV for Nb on Se (+), 3.01 eV for interstitial Cl (+), 3.12 eV for Se on Nb (+), 3.52 eV for interstitial Nb (+, spin 2) and 5.25 eV for Nb on Cl (+, spin 1/2). Where a defect costs more at a greater charge, by these energies it never takes that charge with the Fermi level in the gap. For a lower form of interstitial Cl (+) there is only a rough estimate from PBEsol, by which it would pin the Fermi level later. Se on Cl (+) has 1 Nb at 2.30 Å, where Cl had 1 Nb at 2.36 Å.", "n-type limit: 0.01 eV, counted from the conduction-band bottom into the gap. With the Fermi level there, Se on Cl (−) costs nothing. By HSE06's edges that is too near the edge to tell whether n-type doping is hindered. This is in the same growth. The limit depends on how stable solid Nb₃SeCl₇ really is, for which only a predicted structure was used.", "In that growth, with the Fermi level at the conduction-band bottom, the formation energies, in the order in which the acceptors would pin it, are −0.01 eV for Se on Cl (−), 1.28 eV for the Nb vacancy (3−), 0.94 eV for the Nb vacancy (2−, spin 1/2), 0.66 eV for Cl on Se (−), 1.00 eV for interstitial Cl (−), 3.26 eV for Cl on Nb (3−, spin 1/2), 2.19 eV for Cl on Nb (2−), 5.08 eV for Cl on Nb (4−), 2.57 eV for interstitial Se (2−), 1.34 eV for the Nb vacancy (−), 1.59 eV for Se on Nb (−), 1.94 eV for the Cl vacancy (−), 2.38 eV for interstitial Se (−, spin 1/2), 3.14 eV for Cl on Nb (−, spin 1/2), 4.60 eV for interstitial Nb (−, spin 1) and 4.97 eV for Nb on Cl (−, spin 1/2). Where a defect costs more at a greater charge, by these energies it never takes that charge with the Fermi level in the gap. Se on Cl (−) has 2 Nb at 2.48 to 2.58 Å, where Cl had 2 Nb at 2.43 to 2.56 Å.", "The Nb vacancy (+), the Se vacancy (2+), the Se vacancy (+), the Cl vacancy (3+), the Cl vacancy (2+), the Se₂ vacancy (4+), the Se₂ vacancy (3+), interstitial Nb (5+), interstitial Nb (4+), interstitial Se (4+), interstitial Se (3+), interstitial Cl (3+), interstitial Cl (2+), Nb on Se (3+), Nb on Se (2+), Nb on Cl (6+), Nb on Cl (5+), Se on Nb (3+), Se on Nb (2+), Se on Cl (3+), Se on Cl (2+), Cl on Nb (2+), Cl on Nb (+), Cl on Se (3+) and Cl on Se (2+) are left out, since each doesn't hold that charge here, and takes electrons from the valence band or from distant atoms. The Nb vacancy (5−), the Nb vacancy (4−), the Se vacancy (2−), the Se vacancy (−), the Cl vacancy (3−), the Cl vacancy (2−), the Se₂ vacancy (2−), the Se₂ vacancy (−), interstitial Nb (3−), interstitial Nb (2−), interstitial Se (4−), interstitial Se (3−), interstitial Cl (3−), interstitial Cl (2−), Nb on Se (−), Nb on Cl (2−), Se on Nb (3−), Se on Nb (2−), Se on Cl (3−), Se on Cl (2−), Cl on Nb (6−), Cl on Nb (5−), Cl on Se (3−) and Cl on Se (2−) are left out, since each doesn't hold that charge here, and gives electrons to the conduction band or to distant atoms. Whether a defect holds a charge was tested only in PBEsol or r²SCAN, so a state that is left out might be held with the Fermi level between r²SCAN's band edge and HSE06's. Both limits lie beyond r²SCAN's own band edges, so such a state could pin the Fermi level sooner. A hole or an electron in a wide orbital that is made of a band's own states is taken to move with that band's edge from r²SCAN to HSE06. The formation energies above include that change, which is 0.81 eV for interstitial Cl (+), 0.81 eV for Nb on Cl (4+), 0.40 eV for Nb on Cl (+, spin 1/2), 0.80 eV for Cl on Nb (4−) and 0.41 eV for Cl on Nb (−, spin 1/2).", "The remaining notes are on the crystal's structure and ground state.", "At its size, the gap in r²SCAN+rVV10 is typically 20 to 40% too narrow, by our tests, and can be under half the real one."]}, "run_times": {"this_property": ["Our DFT code, r²SCAN single point (20 atoms, 24 k-points): 12 s on 4 vCPUs (AMD EPYC).", "Our DFT code, r²SCAN single point (20 atoms, 90 k-points): 11 s on 16 vCPUs (AMD EPYC).", "Our DFT code, r²SCAN single point with band energies, 2 runs (20 atoms, 24 k-points): 15 s (bands at 33 k-points) and 19 s (bands at 76 k-points) on 16 vCPUs (AMD EPYC).", "Our DFT code, r²SCAN single point with band energies (20 atoms, 24 k-points, bands at 8 k-points): 16 s on 4 vCPUs (AMD EPYC).", "Our DFT code, HSE06 single point with band energies (20 atoms, 36 k-points, bands at 2 k-points): 4.6 min on 32 vCPUs (AMD EPYC).", "Our DFT code, r²SCAN single point with band energies (20 atoms, 50 k-points, bands at 4 k-points): 8 s on 16 vCPUs (AMD EPYC).", "Our DFT code, r²SCAN DFPT Γ-point phonons, permittivity and Born charges with their ground state (20 atoms, 48 k-points, further k-points of its own for the field's response): 2.5 min on 16 vCPUs (AMD EPYC).", "pydefect, finite-size charge corrections, 236 runs: 2 to 4 s each on 4 vCPUs, summing to 9.4 min.", "Its runs, timed or not, include those on the perfect crystal, and any on an element, but not those behind its hull of competing phases."]}}